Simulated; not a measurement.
{"formula": "Cs3Sr2CeSe6", "space_group": "C2/m", "property": "magnetic ground state among collinear orders", "method": {"name": "r²SCAN+rVV10", "program": "dft", "known_error": "On metals with no moment on V to Ni or in an f shell in our tests, it told rightly whether a magnet has a net moment or is an antiferromagnet in 4 of 7, gave moments to 7 of 18 that have no magnetic order, and made weak magnets' moments several times too large. Its competing phases and elements may have used any of our builds. Put on one zero, their energies agreed within 0.13 meV per atom in nine of ten, but about one magnetic run in fifty ended in another state."}, "notes": ["The moments are spins alone, and a site's is that within a sphere whose radius is about 0.4 of its atom's shortest bond.", "A label such as Se1 counts that element's sites, in the structure's order.", "r²SCAN leaves the 4f electron of trivalent Ce at the Fermi level, which can make an insulator a metal. A partly filled 4f shell has several states in r²SCAN, and a calculation can end in one that is up to 0.1 eV per atom above the lowest."], "caution": "Some of these results are doubtful; see the notes after them.", "values": {"magnetic_order": "ferromagnetic", "kind_of_order_is_decided_in_this_method": false, "net_moment_μB_per_formula_unit": 0.95, "magnetisation_T": 0.026, "site_moments_μB": {"Se1": 0.11, "Se2": 0.11}, "spin_polarisation_at_fermi_level_percent": -57, "list_of_orders": [{"order": "parallel spins", "energy_meV_per_magnetic_atom": 0}, {"order": "no moments", "energy_meV_per_magnetic_atom": 2.3}]}, "structure": {"cell": {"a": 7.742, "b": 13.387, "c": 8.635, "beta": 107.3}, "sites": [["Cs", "2a", 0, 0, 0], ["Cs", "4g", 0, 0.3257, 0], ["Sr", "4h", 0, 0.1655, 0.5], ["Ce", "2d", 0, 0.5, 0.5], ["Se", "4i", 0.2562, 0, 0.6957], ["Se", "8j", 0.2188, 0.3446, 0.6913]], "relaxed_in": "r²SCAN+rVV10", "starting_structure": "a calculated one from the Alexandria database"}, "ground_state": {"method": "r²SCAN+rVV10", "program": "dft", "energy_above_hull_meV_per_atom": 96}, "notes_on_the_results": {"notes": ["By their coarse meshes of k-points, the list's energies can be several meV off.", "The polarisation is averaged over about 0.1 eV, and is negative since it favours the minority spin.", "The magnetic order is undecided, since the lowest states are too close to rank with confidence. One of them has no moments, and the values are for another. DFT often gives a metal weak moments that the real one lacks, so this one's may not be real.", "No state is clearly lower than this one, of those found from six collinear starts. The list's distances and energies, per Se, are from rougher runs with fewer k-points, on the structure relaxed from parallel spins. With the full k-points, and relaxed only where that promised a gain, the best other state lies 2.0 meV per Se higher. One rougher run, whose opposed spins are slight within the atomic spheres, ended 0.7 meV per Se above parallel spins, and isn't counted among the other states.", "The ground state's Fermi level lies about 0.1 eV below a gap of about 1.2 eV, with 1 hole between them for every 12 atoms. The majority spin has a gap of 1.30 eV, with the Fermi level within 0.05 eV of its lower edge."]}}